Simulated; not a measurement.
{"material": "amorphous SiO₂/largely crystalline HfO₂ with an oxide layer of 75% Sn and 25% C", "family": "dipole layers between amorphous silica and largely crystalline hafnia", "design": {"dopant": "C", "codopant": "Sn", "share": 75}, "added_cations_1e14_per_cm2": {"C": 1.81, "Sn": 5.44}, "method": "Learned potentials made this structure. NEP89 quenched the two films, and PET-MAD relaxed them, and then, with every mass set to 25 u, melted the middle of the stack at 5000 K, held it at 3200 K for 4.5 ps, cooled it to 1400 K in 9 ps and then to 100 K, and relaxed it. r²SCAN at 500 eV (PAW, Γ point, dipole correction) then relaxed it for up to 12 steps, towards 0.12 eV/Å. Atoms tagged 0 stayed where the potentials put them, and those tagged 2 moved as one body. The undoped stacks' and crystalline oxides' values were calculated beforehand in the DFT code, with the same PAW files. A threshold shift is the vacuum step of a blank, which is the same stack with a layer of HfO₂, less this stack's. In trials with C alone, no chain of bonds joined the silica to the hafnia in 12 of 16 cells. The shift of such a cell is that of two separate faces with the oxide between them, and not of a bonded gate stack. About half of the carbon was free CO₂.", "check_against_measurements": "This method missed its check: for six elements, differences between mean shifts were 0.32 V off, where 0.25 was allowed and predicting no change gives 0.44. That supports a large change's direction, and not its size. The other quantities are unchecked. No measured shift was compared for C. No measured shift was compared for Sn.", "limits": "There is no silicon channel, gate metal or fixed charge, and the layer was put at the interface by hand. The potentials have no explicit long-range electrostatics. PET-MAD's energies favour large dipoles more than r²SCAN's do, so it probably exaggerates differences between layers. The slab's free faces can set its gap. The melt's height is fixed by an assumed volume for each oxide, which the added thickness mostly repeats.", "note": "This is one small glass. Its step scatters from glass to glass by 0.6 to 1.2 V, depending on the layer, so only the mean of many is a prediction. A state's shares are as the DFT code divides it among the atoms, and another division would give other shares.", "zero_of_the_shifts": "The blank only adds HfO₂ to HfO₂, which should shift nothing, yet its vacuum step lies 0.26 ± 0.05 V from that of the stack with no layer, for an unknown cause. So the zero of these shifts is unsure by about that much, and those from the blank were mostly more negative than the measured ones. This layer's mean shift is negative from the blank and positive from the stack with no layer, so the calculation doesn't show which way it moves a threshold.", "threshold_shift_of_all_cells_V": {"mean": -0.036, "standard_error": 0.083, "cells": 109, "mean_from_the_stack_with_no_layer": 0.243}, "left_out_of_the_mean_because": "the gap was under 0.2 eV", "r2SCAN": {"vacuum_step_hafnia_less_silica_eV": -1.493, "slab_gap_eV": 0.012, "highest_filled_state_shares": {"O": 0.91, "Si": 0.0, "Hf": 0.03, "Sn": 0.05, "C": 0.0}, "lowest_empty_state_shares": {"O": 0.7, "Si": 0.01, "Hf": 0.01, "Sn": 0.27, "C": 0.0}, "threshold_shift_V": -0.151, "largest_force_left_eV_per_angstrom": 0.539, "dopants": {"C": {"effective_coordination_number": 2.95, "oxygen_bond_angstrom": 1.278, "share_of_its_oxygens_on_Si": 0.0, "share_of_its_oxygens_on_Hf": 0.5}, "Sn": {"effective_coordination_number": 4.9, "oxygen_bond_angstrom": 2.048, "share_of_its_oxygens_on_Si": 0.39, "share_of_its_oxygens_on_Hf": 0.39}}, "Si_O_Si_bridges": 43, "oxygens_on_one_Si": 10, "O_O_bonds": 0}, "structure_from_the_learned_potentials": {"cell_angstrom": [10.5, 10.5, 29.0], "elements": "O Si Si O O Si Si O O Si O O Si O O O O O Si O O O O O O O O O Si O O Si O O O Si Si O O O Si O O O Si O O Si O O Si Si Si O Si O O O O Si O O Si Si Si O Si Si O O O O O O Hf O Hf Hf O O O O Hf Hf O Hf O O O O O O Hf Hf O O Hf Hf O O Hf O O Hf Hf O O O O Hf Hf O O Hf O O Hf O O O O O Hf O O Hf O Hf O Hf O O O O Hf O O O Hf O O O O Hf O O O O Sn O O O O O Sn C O Sn C O Sn O O O O Sn Sn O", "tags": "011101000001011010001111010101010000000011110111101000111001010111011001112211222121221112221211221122122221111211211122121212111222221211221121111111111111111111111111", "positions_angstrom": [[0.079, 10.281, 7.417], [6.542, 3.804, 10.904], [5.887, 6.146, 9.591], [0.896, 3.666, 9.588], [1.404, 2.57, 7.213], [6.852, 3.822, 8.647], [5.028, 10.358, 6.781], [2.867, 2.865, 5.103], [10.083, 4.404, 7.436], [9.795, 4.608, 5.825], [2.537, 8.238, 8.185], [5.594, 3.382, 9.61], [1.362, 2.436, 5.591], [7.549, 8.477, 11.786], [4.537, 1.218, 10.457], [9.0, 10.304, 5.258], [6.471, 7.676, 9.583], [5.268, 10.115, 8.36], [1.043, 3.939, 8.013], [8.203, 4.44, 5.474], [8.677, 9.161, 9.113], [4.508, 6.84, 12.851], [0.253, 2.492, 11.992], [0.725, 9.074, 9.809], [4.459, 1.349, 6.477], [2.094, 0.683, 10.56], [0.972, 0.906, 5.201], [4.69, 9.173, 11.002], [0.024, 10.211, 5.779], [1.051, 4.974, 11.923], [4.045, 9.175, 6.248], [3.235, 1.533, 11.358], [6.815, 3.069, 7.257], [0.403, 8.743, 5.258], [2.076, 5.134, 7.618], [9.358, 0.05, 8.469], [3.682, 5.298, 7.84], [0.218, 3.483, 5.064], [10.279, 6.094, 5.375], [7.656, 1.917, 5.138], [3.18, 7.411, 13.651], [3.877, 8.988, 13.833], [0.137, 10.354, 12.058], [2.759, 3.078, 11.266], [0.621, 7.326, 5.998], [4.295, 5.735, 9.321], [6.365, 2.956, 12.215], [5.219, 10.338, 10.001], [6.823, 10.37, 10.276], [2.228, 7.192, 5.787], [0.665, 10.495, 10.526], [4.264, 2.882, 5.949], [7.805, 0.562, 6.003], [8.265, 0.832, 7.548], [10.305, 1.229, 12.919], [7.907, 3.605, 9.915], [6.729, 5.423, 8.372], [6.435, 10.212, 5.999], [4.238, 3.925, 7.206], [0.921, 6.565, 11.62], [4.31, 6.599, 7.086], [1.212, 6.648, 9.992], [3.308, 7.849, 6.796], [1.21, 3.562, 11.188], [1.137, 7.82, 8.885], [10.04, 0.851, 9.688], [7.058, 3.302, 5.686], [7.452, 8.865, 10.154], [1.967, 7.423, 12.522], [5.545, 3.432, 5.069], [0.199, 7.421, 7.583], [8.718, 1.04, 13.146], [1.629, 7.27, 20.115], [3.768, 1.931, 18.571], [4.116, 3.768, 22.41], [0.234, 3.771, 23.884], [3.045, 7.317, 18.664], [3.169, 4.007, 18.409], [5.531, 5.523, 21.927], [3.002, 5.518, 22.122], [2.676, 0.267, 23.932], [7.828, 7.066, 16.242], [6.78, 2.017, 23.51], [5.737, 5.583, 19.842], [8.253, 5.518, 22.122], [6.78, 9.016, 23.51], [8.08, 3.446, 14.344], [6.823, 0.548, 19.509], [8.793, 0.446, 16.375], [7.925, 7.266, 23.934], [5.485, 3.771, 23.882], [5.529, 2.021, 21.925], [5.697, 3.837, 16.237], [1.531, 9.016, 23.512], [9.617, 8.861, 18.272], [9.603, 3.773, 20.311], [1.53, 5.517, 23.512], [4.117, 7.268, 22.411], [1.16, 1.429, 17.666], [3.38, 1.203, 12.914], [1.53, 2.017, 23.51], [0.235, 0.271, 23.883], [9.571, 0.164, 20.195], [9.368, 3.768, 22.41], [9.367, 7.27, 22.41], [0.234, 7.272, 23.886], [0.28, 2.022, 21.927], [4.488, 0.255, 20.375], [1.624, 0.286, 19.854], [0.485, 8.971, 19.767], [8.23, 7.218, 18.492], [3.003, 9.017, 22.122], [6.2, 5.734, 15.435], [0.452, 5.484, 19.746], [7.926, 0.267, 23.933], [4.289, 3.89, 20.208], [8.422, 0.014, 18.333], [7.094, 8.967, 18.173], [2.675, 7.265, 23.935], [3.002, 2.02, 22.121], [4.337, 7.328, 20.285], [8.252, 9.018, 22.122], [0.339, 1.925, 19.724], [2.676, 3.767, 23.936], [3.817, 3.788, 16.538], [9.366, 0.269, 22.409], [6.219, 2.909, 17.933], [5.468, 2.064, 19.757], [6.851, 3.763, 20.209], [4.116, 0.269, 22.409], [5.484, 0.272, 23.883], [0.281, 5.522, 21.928], [8.252, 2.019, 22.12], [5.484, 7.271, 23.886], [5.711, 9.156, 19.738], [0.281, 9.021, 21.926], [1.88, 5.636, 18.249], [9.517, 5.465, 18.354], [6.781, 5.517, 23.512], [5.531, 9.021, 21.927], [9.584, 7.232, 20.239], [6.862, 7.331, 20.026], [7.926, 3.767, 23.935], [8.188, 3.847, 18.713], [4.282, 9.091, 18.319], [9.227, 2.061, 18.41], [0.617, 1.119, 14.313], [7.026, 5.517, 18.286], [5.611, 8.485, 12.704], [9.925, 7.056, 11.948], [6.002, 10.444, 13.612], [2.729, 6.854, 15.053], [3.163, 0.366, 16.119], [9.944, 3.319, 15.582], [9.154, 8.33, 13.313], [6.991, 6.754, 15.349], [1.799, 8.894, 18.126], [6.988, 1.758, 13.606], [8.68, 3.529, 15.47], [1.506, 3.57, 19.59], [10.465, 1.413, 16.136], [4.389, 5.7, 18.326], [6.31, 5.431, 11.019], [7.99, 3.833, 16.488], [6.981, 7.488, 14.236], [4.177, 0.413, 14.506], [2.874, 0.168, 18.118], [5.59, 2.171, 14.979]]}, "structure_after_r2SCAN": {"cell_angstrom": [10.5, 10.5, 29.0], "elements": "O Si Si O O Si Si O O Si O O Si O O O O O Si O O O O O O O O O Si O O Si O O O Si Si O O O Si O O O Si O O Si O O Si Si Si O Si O O O O Si O O Si Si Si O Si Si O O O O O O Hf O Hf Hf O O O O Hf Hf O Hf O O O O O O Hf Hf O O Hf Hf O O Hf O O Hf Hf O O O O Hf Hf O O Hf O O Hf O O O O O Hf O O Hf O Hf O Hf O O O O Hf O O O Hf O O O O Hf O O O O Sn O O O O O Sn C O Sn C O Sn O O O O Sn Sn O", "tags": "011101000001011010001111010101010000000011110111101000111001010111011001112211222121221112221211221122122221111211211122121212111222221211221121111111111111111111111111", "positions_angstrom": [[0.079, 10.281, 7.417], [6.585, 3.725, 10.912], [5.891, 6.096, 9.602], [0.854, 3.763, 9.584], [1.404, 2.57, 7.213], [6.898, 3.812, 8.647], [5.028, 10.358, 6.781], [2.867, 2.865, 5.103], [10.083, 4.404, 7.436], [9.795, 4.608, 5.825], [2.537, 8.238, 8.185], [5.631, 3.38, 9.597], [1.362, 2.436, 5.591], [7.574, 8.528, 11.604], [4.572, 1.28, 10.369], [9.0, 10.304, 5.258], [6.418, 7.655, 9.555], [5.268, 10.115, 8.36], [1.043, 3.939, 8.013], [8.203, 4.44, 5.474], [8.672, 9.128, 9.012], [4.444, 7.056, 13.164], [0.33, 2.542, 11.889], [0.712, 9.114, 9.753], [4.459, 1.349, 6.477], [2.117, 0.829, 10.292], [0.972, 0.906, 5.201], [4.67, 9.23, 10.937], [0.024, 10.211, 5.779], [1.106, 5.03, 11.964], [4.045, 9.175, 6.248], [3.233, 1.657, 11.159], [6.815, 3.069, 7.257], [0.403, 8.743, 5.258], [2.076, 5.134, 7.618], [9.358, 0.05, 8.469], [3.682, 5.298, 7.84], [0.218, 3.483, 5.064], [10.279, 6.094, 5.375], [7.656, 1.917, 5.138], [3.125, 7.763, 13.89], [3.734, 9.314, 13.7], [0.383, 10.372, 12.003], [2.816, 3.219, 11.097], [0.621, 7.326, 5.998], [4.298, 5.716, 9.326], [6.417, 2.757, 12.136], [5.242, 10.402, 9.952], [6.84, 10.391, 10.192], [2.228, 7.192, 5.787], [0.737, 10.554, 10.415], [4.264, 2.882, 5.949], [7.805, 0.562, 6.003], [8.265, 0.832, 7.548], [10.358, 1.259, 12.745], [7.948, 3.587, 9.912], [6.76, 5.414, 8.388], [6.435, 10.212, 5.999], [4.238, 3.925, 7.206], [1.002, 6.626, 11.723], [4.31, 6.599, 7.086], [1.306, 6.76, 10.104], [3.308, 7.849, 6.796], [1.258, 3.657, 11.138], [1.143, 7.83, 8.881], [9.994, 0.852, 9.708], [7.058, 3.302, 5.686], [7.417, 8.875, 9.998], [1.915, 7.438, 12.801], [5.545, 3.432, 5.069], [0.199, 7.421, 7.583], [8.755, 0.95, 12.698], [1.347, 7.766, 19.214], [3.598, 2.521, 17.914], [3.786, 4.298, 21.717], [-0.096, 4.301, 23.191], [2.757, 7.797, 17.599], [2.916, 4.506, 17.698], [5.202, 6.053, 21.234], [2.672, 6.048, 21.429], [2.346, 0.797, 23.239], [7.922, 7.44, 15.794], [6.45, 2.547, 22.817], [5.411, 6.132, 19.184], [7.924, 6.048, 21.429], [6.451, 9.546, 22.817], [8.069, 3.639, 13.88], [6.524, 1.015, 18.928], [8.253, 1.218, 15.582], [7.596, 7.796, 23.241], [5.155, 4.301, 23.189], [5.199, 2.551, 21.232], [5.594, 4.166, 15.598], [1.201, 9.546, 22.818], [9.333, 9.497, 17.566], [9.335, 4.233, 19.619], [1.201, 6.047, 22.819], [3.788, 7.798, 21.718], [1.017, 2.067, 17.181], [3.241, 1.309, 12.709], [1.201, 2.547, 22.817], [-0.095, 0.801, 23.19], [9.248, 0.744, 19.486], [9.038, 4.298, 21.717], [9.037, 7.8, 21.717], [-0.096, 7.802, 23.193], [-0.05, 2.552, 21.233], [4.099, 0.736, 19.591], [1.342, 0.804, 19.334], [0.224, 9.501, 19.091], [8.012, 7.752, 17.954], [2.673, 9.547, 21.429], [6.179, 6.179, 15.067], [0.276, 5.987, 19.072], [7.596, 0.797, 23.24], [4.03, 4.427, 19.523], [8.04, 0.57, 17.702], [6.81, 9.456, 17.512], [2.346, 7.795, 23.242], [2.672, 2.55, 21.428], [4.047, 7.853, 19.519], [7.923, 9.548, 21.429], [0.118, 2.466, 19.115], [2.347, 4.297, 23.242], [3.737, 4.268, 15.849], [9.036, 0.799, 21.716], [6.144, 3.34, 17.3], [5.248, 2.613, 19.111], [6.585, 4.272, 19.558], [3.786, 0.799, 21.716], [5.154, 0.802, 23.19], [-0.048, 6.052, 21.234], [7.923, 2.549, 21.427], [5.154, 7.801, 23.192], [5.385, 9.571, 19.073], [-0.049, 9.551, 21.233], [1.581, 6.038, 17.451], [9.29, 6.017, 17.771], [6.451, 6.047, 22.818], [5.201, 9.551, 21.234], [9.322, 7.842, 19.58], [6.594, 7.861, 19.436], [7.597, 4.297, 23.241], [7.959, 4.408, 18.083], [4.052, 9.543, 17.564], [9.053, 2.565, 17.632], [0.454, 1.245, 14.229], [6.802, 6.057, 17.722], [5.511, 8.673, 12.647], [9.96, 7.098, 11.989], [6.027, 10.499, 13.546], [2.751, 7.589, 15.436], [3.001, 0.954, 15.741], [9.92, 3.896, 15.122], [9.057, 8.565, 12.978], [7.04, 7.087, 14.975], [1.532, 9.538, 17.462], [7.208, 1.701, 13.658], [8.644, 4.029, 14.959], [1.303, 4.122, 19.045], [10.147, 1.998, 15.817], [4.128, 6.168, 17.627], [6.309, 5.375, 11.042], [7.92, 4.487, 15.888], [7.077, 7.77, 13.821], [4.199, 0.729, 14.293], [2.704, 0.712, 17.7], [5.55, 2.351, 14.661]]}, "run_times": ["melt and quench of 2 cells with the learned potential PET-MAD, 64 runs (168 atoms): 2,251 to 5,944 s each on 4 vCPUs (AMD EPYC, Intel Xeon).", "r²SCAN relaxation, 119 runs (168 atoms): 182 to 920 s each on 16 vCPUs (AMD EPYC, Intel Xeon).", "HSE06 single point, 4 runs (168 atoms): 528 to 928 s each on 16 vCPUs (AMD EPYC, Intel Xeon)."]}